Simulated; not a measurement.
{"formula": "Ca8Pt3Au2", "space_group": "Cmmm", "property": "Bader charges", "method": {"name": "r²SCAN, with Bader's analysis of the density", "program": "our DFT code", "known_error": "In our tests on over 100 crystals, our DFT code's and VASP's mean charges of an element differed by 0.01 e in the median, and by about 0.3 e at most, in perchlorates, where our DFT code's match a calculation with all the electrons."}, "notes": ["Sites are numbered by element in the order of the structure's list, and are given only where an element's atoms differ by 0.05 e or more.", "A Bader charge is not an oxidation state: in a salt it's usually smaller, and in an alloy it also counts how the atoms share the space.", "Our own script averages the atoms' charges, and gives any maximum of the density on a bond between two like atoms of a non-metal or metalloid to those atoms.", "Electrons between the atoms, as in an electride, count as an atom's unless the density has a maximum there.", "The values leave out spin–orbit coupling."], "values": {"mean_charges_e": {"Ca": 1.31, "Pt": -2.07, "Au": -2.14}, "charges_of_unlike_sites_e": {"Pt1": -1.68, "Pt2": -2.27}, "mean_basin_volumes_Å3": {"Ca": 16.0, "Pt": 40.8, "Au": 50.6}}, "structure": {"cell": {"a": 9.956, "b": 14.165, "c": 4.98}, "sites": [["Ca", "4i", 0, 0.1198, 0], ["Ca", "4i", 0, 0.3813, 0], ["Ca", "8q", 0.2478, 0.3808, 0.5], ["Pt", "2c", 0.5, 0, 0.5], ["Pt", "4g", 0.2473, 0, 0], ["Au", "4j", 0, 0.2495, 0.5]], "relaxed_in": "r²SCAN", "starting_structure": "a calculated one from the Alexandria database"}, "ground_state": {"method": "r²SCAN", "program": "our DFT code", "energy_above_hull_meV_per_atom": 61, "magnetic_order": "none"}, "run_times": {"this_property": ["Our DFT code, r²SCAN single point with Bader charges (13 atoms, 250 k-points): 12 s on 16 vCPUs (AMD EPYC)."]}}